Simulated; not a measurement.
{"formula": "CsYW2O8", "space_group": "P-3m1", "property": "spin–orbit splittings at the band edges", "method": {"name": "r²SCAN with spin–orbit coupling", "program": "dft", "known_error": "In our tests on 11 semiconductors with no atom heavier than tellurium, r²SCAN's split-off energies were typically 5% under the measured ones (in Carrier and Wei, arXiv:cond-mat/0403409), while its gaps are usually too narrow, and its spin splittings have had only one test against measurement (Sakano et al., arXiv:1205.3005)."}, "notes": ["The bands, and so the gap, were made self-consistent with spin–orbit coupling, with no atom moved.", "The crystal has an inversion, which with time reversal keeps every level twofold, so no band's spins are split.", "The remaining notes are on the crystal's structure and ground state.", "In a wide-gap oxide of Ti, V, Nb, Ta, Mo or W, the gap in r²SCAN is typically 0 to 15% below the measured edge of absorption, by our tests."], "structure": {"cell": {"a": 6.028, "c": 8.188}, "sites": [["Cs", "1a", 0, 0, 0], ["Y", "1b", 0, 0, 0.5], ["W", "2d", "1/3", "2/3", 0.2641], ["O", "2d", "1/3", "2/3", 0.0518], ["O", "6i", 0.1709, 0.8291, 0.3339]], "relaxed_in": "r²SCAN", "starting_structure": "a calculated one from the Open Quantum Materials Database"}, "values": {"r²SCAN_gap_without_the_coupling_eV": 5.11, "r²SCAN_gap_with_the_coupling_eV": 5.04, "valence_top_at": "M", "conduction_bottom_at": "Γ", "valence_spin_splitting_meV": 0, "valence_spin_splitting_coefficient_α_eV_Å": 0, "conduction_spin_splitting_meV": 0, "conduction_spin_splitting_coefficient_α_eV_Å": 0}, "ground_state": {"method": "r²SCAN", "program": "dft", "energy_above_hull_meV_per_atom": 16, "magnetic_order": "none"}, "notes_on_the_results": {"notes": ["Without the coupling, neither edge is a threefold level that lies clear of the other bands, so no split-off energy is given.", "The remaining notes are on the crystal's structure and ground state.", "The crystal lies 16 meV per atom above another structure of this formula, one from the Materials Project in space group C2/c."]}, "run_times": {"this_property": ["r²SCAN+SOC single point with band energies (12 atoms, 36 k-points, with a search for the band edges over many further k-points): 7 s on 16 vCPUs (AMD EPYC)."]}}